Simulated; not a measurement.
{"material": "Nb(110) on YF₃(111) (β-YF₃ structure)", "family": "metal films on oxides and halides", "design": {"metal": "Nb(110)", "substrate": "YF3(111)"}, "interface": "Nb(110) on YF₃(111) (β-YF₃ structure)", "metal_structure": "bcc", "model": "A clean film on a clean face, at 0 K. It is strained to a common cell with at least six of its atoms to a layer, and never to a smaller one or a multiple of that, even where the two lattices match, so it usually meets the face at many different sites. The work of adhesion is the work to part them, or twice the metal's surface energy if that is less. The contact angle follows from it by the Young–Dupré equation.", "method": "r²SCAN+rVV10 with PAW at 450 eV, in the DFT code. The learned potential PET-MAD searched for the face's reconstruction and the film's placing, and DFT relaxed the lowest that it found, with the ceramic's lower half held and the film's outer layers rigid. There is no dipole correction. Each material's crystal and surface energy, and an insulator's band edges, were calculated once beforehand, and aren't among this design's timed runs.", "check_against_measurements": {"summary": "The work of adhesion was compared with published wetting, mostly read at second hand (Harding 1970, Ogino 1973, Li 1992, Gladkikh 2015, and others). Nearly all is of liquid drops, whose works were divided by 0.78, the median ratio of the liquids' measured tensions to the calculated surface energies. On 46 pairs, changes were 0.73 J/m² off, against 0.84 for predicting none, but changes of substrate alone were no better than predicting none, and Fe, Co and Ni on silica came out about 1 J/m² too low. So the least change is supported only for a change of metal. A single contact angle, fitted to all pairs, does better, at 0.60. Pairs that reacted in the laboratory were left out, though some are allowed here, such as Ti on MgO. The angle was not scored, and the height and the barrier are unchecked. Three pairs that were found later, on Y₂O₃ and BaTiO₃, were missed by 0.4 to 0.6 J/m², and leave those figures nearly as they are. Only 16 of the listed crystals were compared, so the rest are unchecked, as are films of Sb, Bi and compounds.", "properties": {"work of adhesion": {"bar": "missed, with an error in a change of 0.73 J/m² where at most 0.45 was allowed, and 73% of signs right where 80% were needed", "least_change_taken_as_resolved": "0.8 J/m²"}}, "failed": {"a work of adhesion's change between two substrates": "an error in a change of 0.68 J/m², against a bar of 0.45 and 0.60 for predicting no change"}}, "work_of_adhesion_J_per_m2": 0.93, "work_to_part_J_per_m2": 0.93, "work_to_part_before_sides_relax_J_per_m2": 1.53, "work_to_part_by_PET_MAD_J_per_m2": 0.76, "given_back_as_sides_relax_J_per_m2": {"film": 0.22, "ceramic": 0.38}, "contact_angle_degrees": 129, "metal_surface_energy_J_per_m2": 2.48, "ceramic_surface_energy_mean_of_both_faces_J_per_m2": 0.97, "first_layer_above_highest_ceramic_atom_angstrom": 2.06, "first_layer_to_nearest_ceramic_atom": {"Nb–F": {"least_angstrom": 2.14, "mean_angstrom": 2.68, "film_atoms": 8, "film_atoms_near_the_least": 4, "near_means_within_angstrom": 0.35}, "Nb–Y": {"least_angstrom": 3.19, "mean_angstrom": 3.71, "film_atoms": 8, "film_atoms_near_the_least": 2, "near_means_within_angstrom": 0.35}}, "in_the_top_angstrom_of_a_cell_of_the_bare_face": "4 F", "area_angstrom2": 59.5, "film_principal_strains": [0.0158, -0.0462], "angle_as_laid_between_film_shortest_in_plane_bond_and_face_shortest_repeat_degrees": 20.5, "k_mesh": [4, 3, 1], "electron_barrier_with_HSE06_edges_eV": 3.41, "ceramic_HSE06_gap_on_its_mesh_eV": 10.32, "barrier_range_over_the_middle_atoms_eV": 0.85, "barrier_definition": "The bulk's HSE06 conduction edge, lined up on the electrostatic potential at the slab's middle atoms, less the slab's r²SCAN+rVV10 Fermi level. The range is the span of those atoms' line-ups. That span is between single sites of a thin, relaxed slab, and isn't the mean's error. In 173 test designs the innermost atoms alone moved the mean by at most about 0.25 eV.", "bulk_HSE06_and_r2SCAN_edges_seconds_on_16_CPUs": 31, "crystals": ["YF₃ is indexed in Pnma, with a = 6.364 Å, b = 6.838 Å, c = 4.347 Å, as DFT relaxed it. It started from the Crystallography Open Database's entry 4124705, which PET-MAD relaxed first."], "structure_relaxed_by_PET_MAD": {"cell_angstrom": [[7.707, 0.0, 0.0], [2.452, 7.723, 0.0], [0.0, 0.0, 29.391]], "elements": ["F", "F", "F", "F", "Y", "F", "F", "Y", "Y", "F", "F", "Y", "F", "F", "F", "F", "F", "F", "F", "F", "Y", "F", "F", "Y", "Y", "F", "F", "Y", "F", "F", "F", "F", "F", "F", "F", "F", "Y", "F", "F", "Y", "Y", "F", "F", "Y", "F", "F", "F", "F", "Nb", "Nb", "Nb", "Nb", "Nb", "Nb", "Nb", "Nb", "Nb", "Nb", "Nb", "Nb", "Nb", "Nb", "Nb", "Nb", "Nb", "Nb", "Nb", "Nb", "Nb", "Nb", "Nb", "Nb", "Nb", "Nb", "Nb", "Nb", "Nb", "Nb", "Nb", "Nb"], "positions_angstrom": [[6.72, 6.795, 5.5], [1.054, 1.328, 5.818], [6.737, 3.662, 6.091], [4.523, 5.338, 6.112], [4.762, 7.451, 6.529], [2.615, 3.462, 6.693], [4.141, 1.261, 6.56], [8.161, 7.324, 7.004], [4.776, 3.373, 7.166], [6.476, 1.601, 7.388], [2.681, 6.955, 7.369], [8.327, 2.959, 7.475], [8.568, 5.274, 7.773], [6.22, 6.739, 8.098], [2.011, 1.221, 8.188], [6.459, 3.982, 8.595], [4.11, 4.926, 8.676], [8.524, 7.484, 9.17], [4.42, 2.166, 9.217], [1.962, 3.548, 9.325], [2.243, 5.787, 9.659], [7.787, 1.859, 9.786], [4.093, 7.111, 9.885], [5.788, 5.578, 10.058], [2.278, 1.553, 10.38], [6.429, 7.73, 10.623], [7.997, 5.237, 10.736], [5.833, 1.374, 10.771], [6.069, 3.598, 11.216], [3.758, 4.966, 11.256], [9.638, 7.325, 11.349], [4.005, 2.26, 11.842], [1.713, 3.134, 11.974], [6.08, 5.841, 12.385], [1.89, 0.398, 12.351], [7.192, 1.886, 12.68], [7.577, 4.152, 12.821], [5.291, 0.313, 12.965], [9.516, 5.363, 13.028], [3.526, 3.924, 13.267], [9.884, 7.513, 13.561], [3.989, 6.028, 13.94], [5.701, 3.88, 14.186], [5.821, 7.476, 13.943], [3.494, 2.009, 14.446], [1.007, 3.343, 14.524], [7.604, 5.951, 14.448], [1.332, 0.703, 14.702], [8.429, 8.956, 16.867], [10.921, 11.014, 16.625], [10.771, 13.878, 16.568], [13.574, 10.045, 16.632], [13.409, 12.981, 16.805], [10.981, 8.122, 16.752], [8.229, 11.833, 16.505], [15.981, 14.765, 17.143], [7.103, 8.095, 19.186], [9.635, 10.007, 19.123], [9.591, 12.852, 19.102], [12.207, 9.09, 19.143], [12.154, 11.945, 19.09], [12.103, 14.825, 19.149], [14.75, 10.977, 19.095], [14.669, 13.842, 19.187], [8.346, 9.041, 21.56], [10.886, 10.972, 21.56], [10.842, 13.868, 21.56], [13.469, 10.007, 21.56], [13.425, 12.903, 21.56], [10.93, 8.076, 21.56], [8.302, 11.938, 21.56], [15.965, 14.834, 21.56], [7.076, 8.076, 23.891], [9.616, 10.007, 23.891], [9.572, 12.903, 23.891], [12.2, 9.041, 23.891], [12.156, 11.938, 23.891], [12.111, 14.834, 23.891], [14.739, 10.972, 23.891], [14.695, 13.868, 23.891]]}, "structure_relaxed_by_DFT": {"cell_angstrom": [[7.707, 0.0, 0.0], [2.452, 7.723, 0.0], [0.0, 0.0, 29.391]], "elements": ["F", "F", "F", "F", "Y", "F", "F", "Y", "Y", "F", "F", "Y", "F", "F", "F", "F", "F", "F", "F", "F", "Y", "F", "F", "Y", "Y", "F", "F", "Y", "F", "F", "F", "F", "F", "F", "F", "F", "Y", "F", "F", "Y", "Y", "F", "F", "Y", "F", "F", "F", "F", "Nb", "Nb", "Nb", "Nb", "Nb", "Nb", "Nb", "Nb", "Nb", "Nb", "Nb", "Nb", "Nb", "Nb", "Nb", "Nb", "Nb", "Nb", "Nb", "Nb", "Nb", "Nb", "Nb", "Nb", "Nb", "Nb", "Nb", "Nb", "Nb", "Nb", "Nb", "Nb"], "positions_angstrom": [[6.72, 6.795, 5.5], [1.054, 1.328, 5.818], [6.737, 3.662, 6.091], [4.523, 5.338, 6.112], [4.762, 7.451, 6.529], [2.615, 3.462, 6.693], [4.141, 1.261, 6.56], [8.161, 7.324, 7.004], [4.776, 3.373, 7.166], [6.476, 1.601, 7.388], [2.681, 6.955, 7.369], [8.327, 2.959, 7.475], [8.568, 5.274, 7.773], [6.22, 6.739, 8.098], [2.011, 1.221, 8.188], [6.459, 3.982, 8.595], [4.11, 4.926, 8.676], [8.524, 7.484, 9.17], [4.42, 2.166, 9.217], [1.962, 3.548, 9.325], [2.243, 5.787, 9.659], [7.787, 1.859, 9.786], [4.093, 7.111, 9.885], [5.788, 5.578, 10.058], [2.278, 1.572, 10.396], [6.422, 7.746, 10.579], [7.987, 5.253, 10.668], [5.815, 1.365, 10.804], [6.07, 3.594, 11.146], [3.691, 4.947, 11.238], [9.659, 7.337, 11.306], [3.983, 2.265, 11.837], [1.646, 3.17, 11.92], [6.098, 5.864, 12.299], [1.878, 0.462, 12.308], [7.151, 1.89, 12.65], [7.492, 4.156, 12.838], [5.314, 0.205, 12.945], [9.359, 5.432, 13.055], [3.367, 3.906, 13.334], [9.942, 7.545, 13.509], [3.965, 6.053, 13.734], [5.575, 3.817, 14.024], [5.808, 7.462, 13.917], [3.516, 1.96, 14.386], [1.112, 3.336, 14.42], [7.304, 5.741, 14.571], [1.363, 0.725, 14.664], [8.464, 8.948, 16.823], [11.031, 10.947, 16.573], [10.873, 13.825, 16.62], [13.654, 9.977, 16.64], [13.44, 12.978, 16.821], [11.032, 8.111, 16.722], [8.241, 11.801, 16.507], [16.037, 14.706, 17.073], [7.158, 8.063, 19.133], [9.703, 9.989, 19.062], [9.637, 12.823, 19.042], [12.273, 9.048, 19.082], [12.202, 11.9, 19.062], [12.155, 14.809, 19.122], [14.814, 10.954, 19.076], [14.709, 13.831, 19.165], [8.397, 9.016, 21.463], [10.937, 10.946, 21.463], [10.893, 13.843, 21.463], [13.52, 9.981, 21.463], [13.476, 12.877, 21.463], [10.981, 8.05, 21.463], [8.353, 11.912, 21.463], [16.016, 14.808, 21.463], [7.127, 8.05, 23.793], [9.667, 9.981, 23.793], [9.623, 12.877, 23.793], [12.25, 9.016, 23.793], [12.206, 11.912, 23.793], [12.162, 14.808, 23.793], [14.79, 10.946, 23.793], [14.746, 13.843, 23.793]]}, "run_times": ["search of a film's placings with PET-MAD (80 atoms): 105 s on 16 vCPUs (AMD EPYC).", "r²SCAN+rVV10 relaxation of a slab, 5 runs (32 to 80 atoms): 25 to 428 s each on 16 vCPUs (AMD EPYC, Intel Xeon).", "r²SCAN+rVV10 levels of a slab (80 atoms): 47 s on 16 vCPUs (Intel Xeon)."]}